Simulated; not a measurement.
{"formula": "FeCr4F12", "space_group": "Immm", "property": "band gap", "method": {"name": "HSE06, without phonons or spin–orbit coupling", "program": "dft", "known_error": "In our tests HSE06 left no gap in two magnets that are measured to have one of about 1 eV or more."}, "notes": ["The calculation keeps the crystal's symmetry, so it could miss a gap that needs orbitals or charges to order, or atoms to pair.", "The remaining notes are on the crystal's structure and ground state.", "r²SCAN+U can choose the wrong magnetic order, or give one to a crystal that really has none."], "caution": "The crystal's structure or ground state is in some doubt; see the notes after the results.", "values": {"band_gap_eV": 0.0, "sizes_of_the_largest_moments_within_atomic_spheres_μB": {"Fe": 3.6, "Cr": 2.8}}, "structure": {"cell": {"a": 7.339, "b": 7.767, "c": 7.851}, "sites": [["Fe", "2a", 0, 0, 0], ["Cr", "8k", 0.25, 0.25, 0.25], ["F", "8l", 0, 0.3047, 0.3002], ["F", "8m", 0.1803, 0, 0.238], ["F", "8n", 0.1816, 0.2247, 0]], "relaxed_in": "r²SCAN+U (U = 2.5 eV on Fe and 1 eV on Cr)", "starting_structure": "a calculated one from the Alexandria database"}, "ground_state": {"method": "r²SCAN+U", "program": "dft", "energy_above_hull_meV_per_atom": 96, "band_gap_eV": 0.0, "magnetic_order": "antiferromagnetic", "kind_of_order_is_decided_in_this_method": false}, "notes_on_the_results": {"notes": ["The bands touch, cross or nearly do, so any gap is under 0.05 eV.", "The band edges aren't followed once the gap has closed, so how far the bands overlap or have crossed is unknown.", "The remaining notes are on the crystal's structure and ground state.", "The lowest calculated mixture of competing phases rests on the fitted energy of Fe, with which that metal's compounds are usually off by 0.1 eV for each of its atoms, and seldom by over 0.3. Alloys and other metal-rich compounds of Fe are left out in r²SCAN+U, and one of them might lower the mixture.", "The magnetic order is undecided, since the lowest states are too close to rank with confidence.", "The ground state's Fermi level lies about 0.6 eV above a gap of about 1.6 eV, with 4 electrons between them for every 34 atoms.", "The crystal comes out as a metal with its U, which suits insulators: a U favours moments, and an order of charges or orbitals that would open a gap can be missed."]}, "run_times": {"this_property": ["HSE06 single point with band energies, 2 runs (34 atoms, 36 k-points, bands at 8 k-points, spin-polarised): 14 to 15 min each on 32 vCPUs (AMD EPYC).", "PBEsol+U single point, 2 runs (34 atoms, 8 k-points, spin-polarised): 21 to 24 s each on 4 vCPUs (AMD EPYC).", "PBEsol+U search for the lowest filling of the orbitals (34 atoms, 8 k-points, spin-polarised, light settings): 2.3 min on 4 vCPUs (AMD EPYC).", "Together these used 15 vCPU-hours."]}}